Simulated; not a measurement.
{"formula": "Sc8Ga2Bi", "space_group": "C2/m", "property": "Bader charges", "method": {"name": "r²SCAN, with Bader's analysis of the density", "program": "our DFT code", "known_error": "In our tests on over 100 crystals, our DFT code's and VASP's mean charges of an element differed by 0.01 e in the median, and by about 0.3 e at most, in perchlorates, where our DFT code's match a calculation with all the electrons."}, "notes": ["Sites are numbered by element in the order of the structure's list, and are given only where an element's atoms differ by 0.05 e or more.", "A Bader charge is not an oxidation state: in a salt it's usually smaller, and in an alloy it also counts how the atoms share the space.", "Our own script averages the atoms' charges, and gives any maximum of the density on a bond between two like atoms of a non-metal or metalloid to those atoms.", "Electrons between the atoms, as in an electride, count as an atom's unless the density has a maximum there.", "The values leave out spin–orbit coupling."], "caution": "The crystal's structure or ground state is in some doubt; see the notes after the results.", "values": {"mean_charges_e": {"Sc": 0.85, "Ga": -2.4, "Bi": -1.97}, "charges_of_unlike_sites_e": {"Sc1": 0.89, "Sc2": 1.03, "Sc3": 0.79, "Sc4": 0.67}, "mean_basin_volumes_Å3": {"Sc": 17.0, "Ga": 33.1, "Bi": 41.7}}, "structure": {"cell": {"a": 15.788, "b": 4.516, "c": 7.537, "beta": 114.61}, "sites": [["Sc", "4i", 0.0996, 0, 0.4669], ["Sc", "4i", 0.1816, 0, 0.9304], ["Sc", "4i", 0.3317, 0, 0.753], ["Sc", "4i", 0.4559, 0, 0.2651], ["Ga", "4i", 0.2916, 0, 0.3347], ["Bi", "2a", 0, 0, 0]], "relaxed_in": "r²SCAN", "starting_structure": "a calculated one from the Alexandria database"}, "ground_state": {"method": "r²SCAN", "program": "our DFT code", "energy_above_hull_meV_per_atom": 76, "magnetic_order": "antiferromagnetic", "kind_of_order_is_decided_in_this_method": false}, "notes_on_the_results": {"notes": ["The remaining notes are on the crystal's structure and ground state.", "The magnetic order is undecided, since the lowest states are too close to rank with confidence. DFT often gives a metal weak moments that the real one lacks, so this one's may not be real."]}, "run_times": {"this_property": ["Our DFT code, r²SCAN single point with Bader charges (22 atoms, 216 k-points, spin-polarised): 2.4 min on 16 vCPUs (AMD EPYC)."]}}